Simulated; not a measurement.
{"formula": "Cs3ReCl2F6", "space_group": "C2/m", "property": "magnetic ground state among collinear orders", "method": {"name": "r²SCAN", "program": "dft", "known_error": "On insulators without a U in our tests, it told rightly whether a magnet has a net moment or is an antiferromagnet in 124 of 135, missed measured ordered moments by 0.4 μB on average, and gave an order to 9 of 22 that really have none. Its competing phases and elements may have used any of our builds. Put on one zero, their energies agreed within 0.13 meV per atom in nine of ten, but about one magnetic run in fifty ended in another state."}, "notes": ["The moments are spins alone, and a site's is that within a sphere whose radius is about 0.4 of its atom's shortest bond. That holds only a third to three quarters of a 4d or 5d ion's spin.", "A label such as F1 counts that element's sites, in the structure's order.", "The values with spin–orbit coupling rest on a further run, with no atom moved and the spins started along c. All the others leave it out.", "The magnetic orders were compared without spin–orbit coupling, which is strong on Re, and can change which is lowest."], "caution": "Some of these results are doubtful; see the notes after them.", "values": {"magnetic_order": "ferromagnetic", "kind_of_order_is_decided_in_this_method": false, "net_moment_μB_per_formula_unit": 2.0, "magnetisation_T": 0.076, "site_moments_μB": {"Re": 0.91, "F1": 0.1, "F2": 0.04}, "with_spin_orbit": {"sizes_of_spin_moments_μB": {"Re": 0.88}, "net_spin_moment_μB_per_formula_unit": 1.93}, "without_it_on_the_same_k_points": {"sizes_of_spin_moments_μB": {"Re": 0.91}, "net_spin_moment_μB_per_formula_unit": 2.0}, "list_of_orders": [{"order": "parallel spins", "energy_meV_per_magnetic_atom": 0}, {"order": "spins opposed in none of the Re–Re pairs at 4.73 Å, all at 8.60 Å and half at 8.65 Å", "energy_meV_per_magnetic_atom": 0.0}, {"order": "spins opposed in none of the Re–Re pairs at 4.73 Å, none at 8.60 Å and all at 8.65 Å", "energy_meV_per_magnetic_atom": 0.0}, {"order": "spins opposed in all of the Re–Re pairs at 4.73 Å, none at 8.60 Å and none at 8.65 Å", "energy_meV_per_magnetic_atom": 2.1}]}, "structure": {"cell": {"a": 15.005, "b": 8.602, "c": 4.73, "beta": 90.97}, "sites": [["Cs", "2a", 0, 0, 0], ["Cs", "4e", 0.25, 0.25, 1], ["Re", "2d", 0, 0.5, 0.5], ["Cl", "4i", 0.1645, 0, 0.5057], ["F", "4i", 0.3935, 0, 0.264], ["F", "8j", 0.05, 0.3449, 0.2726]], "relaxed_in": "r²SCAN", "starting_structure": "a calculated one from the Alexandria database"}, "ground_state": {"method": "r²SCAN", "program": "dft", "energy_above_hull_meV_per_atom": 42}, "notes_on_the_results": {"notes": ["By their coarse meshes of k-points, the list's energies can be several meV off.", "The crystal's relaxation moved far from the starting structure.", "The magnetic order is undecided, since the lowest states are too close to rank with confidence. One of them has opposed spins and no net moment, and the values are for another.", "This is the lowest state found from 11 collinear starts. The list's distances and energies, per Re, are from rougher runs with fewer k-points, on the structure relaxed from parallel spins. With the two compared states relaxed and with the full k-points, the best other state lies within 0.1 meV per Re of it. In the rougher runs, an opposed order at +2.1 meV per Re has a gap in r²SCAN that is 0.07 eV wider than parallel spins'. The list leaves out further states, from +2.1 up.", "Without a U, the gap in r²SCAN of a compound with moments on an open d shell can be several times too narrow."]}}